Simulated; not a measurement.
{"formula": "SrSbAsO6", "space_group": "P312", "property": "surface energy and band edges", "of": {"face": "(1 0 -1 1)", "terminations": ["2 O, with Sb at 0.51 Å beneath it as cut", "O, with O at 0.15 Å and As at 0.55 Å beneath it as cut"]}, "method": {"name": "r²SCAN on a slab, with HSE06 for the band edges that are marked so", "program": "dft", "known_error": "In our tests on ten faces, ionisation energies were on average 0.4 eV off in HSE06 and 0.8 in r²SCAN, and up to 1.1 and 1.7 too low (MgO), and seven faces' affinities 0.3 and 0.4 eV off on average, and up to 0.9 and 1.2; the surface energy is untested."}, "notes": ["The band edges are the crystal's own, and leave out the face's states in the gap, which either side may hold.", "The cut breaks 5.6 Sr–O (2.54 Å), 2.8 As–O (1.85 Å) and 2.8 Sb–O (1.99 Å) bonds per nm², for the two new faces together.", "The slab's two sides differ, so its energy and stress are their means, and any pair of numbers is in the order of the terminations.", "The slab is bare and stoichiometric. A learned potential (PET-OMat) chose its cut and starting positions, from which r²SCAN relaxed it, with its middle held. A reconstruction may have been missed.", "The values leave out spin–orbit coupling.", "The remaining notes are on the crystal's structure and ground state.", "The gap in r²SCAN is typically 20 to 30% too narrow, by our tests."], "structure": {"cell": {"a": 5.088, "c": 5.422}, "sites": [["Sr", "1a", 0, 0, 0], ["Sb", "1d", "1/3", "2/3", 0.5], ["As", "1f", "2/3", "1/3", 0.5], ["O", "6l", 0.3896, 0.0204, 0.3031]], "relaxed_in": "r²SCAN", "starting_structure": "a calculated one from the Alexandria database", "slab": {"atoms": 45, "thickness_A": 17.1, "surface_cell": {"a": 5.09, "b": 7.44, "gamma": 70.0}}}, "values": {"mean_surface_energy_J_per_m2": 0.86, "ionisation_energy_eV": [7.64, 8.06], "electron_affinity_eV": [3.74, 4.16], "ionisation_energy_hse06_eV": [8.47, 8.92], "electron_affinity_hse06_eV": [3.41, 3.86], "filled_surface_states_above_valence_top_eV": 0.89, "mean_tensile_surface_stress_averaged_over_directions_N_per_m": 1.0, "outer_atoms_move_out_from_slab_middle_A": [{"O": -0.07}, {"O": -0.1}]}, "ground_state": {"method": "r²SCAN", "program": "dft", "energy_above_hull_meV_per_atom": 17, "magnetic_order": "none"}, "run_times": {"this_property": ["The learned potential PET-OMat, first guess at the structure, which DFT may not use (9 atoms): 9 s on 4 vCPUs (AMD EPYC).", "The learned potential PET-OMat, screening and relaxations of candidate slabs, 3 runs (at most 128 atoms): from 85 s (1 face) to 9.3 min (13 faces) on 16 vCPUs, summing to 12 min.", "r²SCAN single point, 8 runs (cell with vacuum): from 14 s (45 atoms, 12 k-points) to 68 s (72 atoms, 12 k-points) on 16 vCPUs, summing to 3.9 min.", "r²SCAN single point, 6 runs: from 10 s (9 atoms, 96 k-points) to 28 s (27 atoms, 16 k-points, cell with vacuum) on 4 vCPUs (AMD EPYC), summing to 93 s.", "r²SCAN relaxation in a fixed cell, 6 runs (cell with vacuum): from 9 s (27 atoms, 12 k-points, 5 steps) to 70 s (45 atoms, 12 k-points, 6 steps) on 16 vCPUs, summing to 3.5 min.", "r²SCAN single point with band energies, 3 runs (cell with vacuum): from 84 s (45 atoms, 12 k-points, bands at 29 k-points) to 2.7 min (72 atoms, 12 k-points, bands at 22 k-points) on 16 vCPUs (Intel Xeon), summing to 6.8 min.", "r²SCAN single point with band energies (9 atoms, 4×4×4 k-mesh, bands at 1 k-point): 5 s on 4 vCPUs (AMD EPYC).", "HSE06 single point with band energies (9 atoms, 4×4×4 k-mesh, bands at 2 k-points): 20 s on 16 vCPUs (AMD EPYC).", "HSE06 single point, 3 runs (cell with vacuum): from 27 s (27 atoms, 9 k-points) to 52 s (54 atoms, 6 k-points) on 16 vCPUs, summing to 2.1 min.", "Together these used 7.8 vCPU-hours.", "These runs were for 3 cuts of its faces together."]}}